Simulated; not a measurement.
{"formula": "Ti2Mo4Si5", "space_group": "Ibam", "property": "electric field gradients and quadrupole couplings", "method": {"name": "r²SCAN", "program": "dft", "known_error": "In our tests on 74 crystals, 83 quadrupole couplings of various elements lay typically 10% from the measured ones, and within 25% four times in five, though small ones can be far off."}, "notes": ["The gradients are for atoms at rest. Vzz is the tensor's principal value of largest size. A coupling is the size of eQVzz/h, for the isotope's tabulated quadrupole moment Q (Stone, IAEA, INDC(NDS)-0833, 2021). A site's number counts its element's sites in the structure's order."], "caution": "Some of these results are doubtful; see the notes after them.", "values": {"sites": {"Ti": {"Vzz_1e21_V_per_m2": -1.61, "asymmetry": 0.76, "Vzz_axis": "along c", "isotope": "49Ti", "quadrupole_coupling_size_MHz": 9.62, "highest_NQR_line_MHz": 1.93}, "Mo1": {"Vzz_1e21_V_per_m2": -6.61, "asymmetry": 0.78, "isotope": "95Mo", "quadrupole_coupling_size_MHz": 3.52, "highest_NQR_line_MHz": 0.964}, "Mo2": {"Vzz_1e21_V_per_m2": -9.96, "asymmetry": 0.63, "isotope": "95Mo", "quadrupole_coupling_size_MHz": 5.3, "highest_NQR_line_MHz": 1.49}, "Si1": {"Vzz_1e21_V_per_m2": -3.86, "asymmetry": 0.73}, "Si2": {"Vzz_1e21_V_per_m2": -4.68, "asymmetry": 0.74}, "Si3": {"Vzz_1e21_V_per_m2": -4.05, "asymmetry": 0.87}}}, "structure": {"cell": {"a": 7.726, "b": 16.352, "c": 5.03}, "sites": [["Ti", "8j", 0.1155, 0.1419, 0], ["Mo", "8g", 0, 0.308, 0.25], ["Mo", "8j", 0.2497, 0.4366, 0], ["Si", "4a", 0, 0, 0.25], ["Si", "8j", 0.0824, 0.5628, 0], ["Si", "8j", 0.2053, 0.7877, 0]], "relaxed_in": "r²SCAN", "starting_structure": "a calculated one from the Open Quantum Materials Database"}, "ground_state": {"method": "r²SCAN", "program": "dft", "energy_above_hull_meV_per_atom": 14, "magnetic_order": "none"}, "notes_on_the_results": {"notes": ["At Mo1, Mo2, Si1, Si2 and Si3, a coarser mesh of k-points may change the gradient by up to a quarter, or by 0.04 × 10²¹ V/m² where it is small.", "Where the asymmetry is near 1, Vzz's sign and axis say little."]}, "run_times": {"this_property": ["r²SCAN single point with electric field gradients, 2 runs (22 atoms): 16 s (320 k-points) and 23 s (648 k-points) on 16 vCPUs (AMD EPYC)."]}}